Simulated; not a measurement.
{"case": "La in place of Si at the interface of SiO₂ on Si(110), abrupt model", "method": "The results below are calculated by density functional theory, and not measured. Each follows the name of its functional. The learned potential PET-MAD relaxed 288 starting structures. From its lowest, undistorted sites, forms found in other regions and displacements of the best, r²SCAN in our DFT code (PAW, 500 eV, Gaussian smearing of 0.1 eV) relaxed 38 to 0.02 eV/Å on a shifted 3×3 k-mesh, and gave the listed sites' values on 6×5. The slab has a dipole correction. Its two ends are held, at the distance that PET-MAD's relaxation or else the clean cell gave, unless r²SCAN's stress across it was over 0.3 GPa and so reset that. HSE06, also in our DFT code, ran on the whole cell at r²SCAN's structures. Its value is its difference from r²SCAN on 3×3, added to r²SCAN's. Taking that on 2×2 instead moves the energies and shifts that are given by up to 0.03 eV. For the lower density, only each region's lowest site, and any undistorted rival of a distorted one, were relaxed again by r²SCAN in a wider cell, with spin where they had it and values on 3×3. The meshes leave a change of under about 0.03 eV between the densities unresolved. A site has spin only where a moment is given. Nothing has spin–orbit coupling.", "check_against_measurements": "This method failed its check against measurements: at Si/SiO₂, r²SCAN missed six segregation energies from silicon's interior by 0.46 eV (root mean square), binding all five donors and acceptors 0.4 to 0.5 eV too weakly, and HSE06 did no better. Four energies that involve the oxide's interior put the dopant 2.5 to 4.6 eV too high there, and five potential steps missed measured changes in the band offset, mostly at unknown densities of dopant, by 1.06 eV, against 0.64 eV for guessing no change. No measurement tested the offsets themselves, which site is lowest, or any interface but SiO₂ on Si and on SiC.", "numerical_checks": "In 13 cases at insulators, r²SCAN single points in VASP came within 0.06 eV of our DFT code's for one segregation energy each and any shift, and a finer k-mesh moved those by up to 0.03 eV. A longer search found one lower site for that energy, of N by 0.18 eV, and a form of Se in Si that only a dense sheet can take.", "limits": "This is one ordered interface at 0 K, with one dopant atom in each cell. It has no steps, dislocations, vacancies, clusters or second phases, which can dominate a real sample, and nothing tests whether so much of the dopant would dissolve.", "interface": "Calculated figures here are r²SCAN's, unless another method is named. The slab has 30 Å of Si(110), at r²SCAN's lattice constant (a = 5.444 Å), under 16 Å of SiO₂. The oxide is one small network of SiO₄ tetrahedra, of about 2.2 g/cm³ on average, which stands in for the glass but repeats with the cell. The middle of its widest cage is about 2.9 Å from the nearest atom. No bond dangles, and hydrogen closes both outer faces. The cell has six Si atoms that bond both to O and to the semiconductor, with which they are counted. They lie in one plane, and each has one O neighbour. It is from 176 networks that were annealed by switching bonds under a model of springs. Of the denser ones with this bonding, the learned potential PET-MAD picked and annealed four of low energy, and r²SCAN's energies chose among those. A real interface has many local structures, and this is only one. It was relaxed in r²SCAN with its top free, and its outer atoms at both ends are held from then on. Two dozen coolings of 3 ps with PET-MAD, which began at 700 to 1900 K, all returned to it.", "definitions": "The segregation energy is that of the cell with La on the lowest site found at the interface, less that with it on the lowest found in one side's interior, both in place of Si. It is negative where the dopant prefers the interface, which reaches from about 4.8 Å under the boundary to 3.0 Å over it. The boundary is the height at which Si, below, meets SiO₂. The energies in sites count from that lowest site at the interface. Every cell is neutral and has one dopant, so in an interior too the dopants form a sheet. Its carriers can pass to the other side, 1 to 2 nm away, so that reference isn't a bulk crystal's at a set Fermi level. The shift, or potential step, is the rise that the dopant gives to the bands of SiO₂ against those of Si, from the electrostatic potential at each side's deep atoms. La was also tried in place of O or as an interstitial, with DFT only where the potential put that near the lowest. Sites that replace different atoms are compared at the chemical potentials that the crystals Si and SiO₂ set, which is the oxygen-poor limit, with silica or germania in the quartz form.", "warnings": ["Some of these results are doubtful; see the notes after them."], "dopant_density_in_1e14_per_cm2": 1.59, "segregation_energy_eV": {"from the interior of Si": {"r2SCAN": -2.99, "HSE06": -2.94}, "from the interior of SiO₂": {"r2SCAN": null, "HSE06": null}}, "potential_step_eV": {"r2SCAN": -0.67, "HSE06": -0.7}, "lowest_site_at_the_interface": {"relaxed_in": "r2SCAN", "place": "the interface", "sort": "in place of Si", "height_over_the_boundary_A": 0.1, "neighbours": "5 O at 2.20 to 3.27 Å and 5 Si at 2.88 to 3.45 Å", "replaces_atom": 1, "moved_off_that_site_A": 1.7, "largest_move_of_another_atom_A": 0.9}, "partition_energy_eV": {"inside SiO₂ less inside Si": {"r2SCAN": null, "HSE06": null}}, "at_a_lower_density_in_r2SCAN": {"dopant_density_in_1e14_per_cm2": 0.8, "segregation_energy_eV": {"from the interior of Si": -3.12, "from the interior of SiO₂": null}, "potential_step_eV": -0.4, "neighbours_at_the_interface": "5 O at 2.19 to 2.90 Å and 6 Si at 2.90 to 3.42 Å"}, "sites": [{"relaxed_in": "r2SCAN", "place": "the interior of Si", "sort": "in place of Si", "height_over_the_boundary_A": -14.4, "neighbours": "9 Si at 2.84 to 3.62 Å", "replaces_atom": 43, "moved_off_that_site_A": 0.9, "largest_move_of_another_atom_A": 1.1, "counts_as_the_interface": false, "energy_eV": {"r2SCAN": 2.99, "HSE06": 2.94}}, {"relaxed_in": "r2SCAN", "place": "the interior of Si", "sort": "in place of Si", "height_over_the_boundary_A": -13.9, "neighbours": "8 Si at 2.83 to 3.60 Å", "replaces_atom": 43, "moved_off_that_site_A": 0.9, "largest_move_of_another_atom_A": 1.0, "counts_as_the_interface": false, "energy_eV": {"r2SCAN": 2.99}}, {"relaxed_in": "r2SCAN", "place": "the fifth atomic layer of Si", "sort": "in place of Si", "height_over_the_boundary_A": -8.1, "neighbours": "8 Si at 2.83 to 3.59 Å", "replaces_atom": 25, "moved_off_that_site_A": 0.9, "largest_move_of_another_atom_A": 1.0, "counts_as_the_interface": false, "energy_eV": {"r2SCAN": 2.95}}, {"relaxed_in": "r2SCAN", "place": "the third atomic layer of Si", "sort": "in place of Si", "height_over_the_boundary_A": -4.2, "neighbours": "8 Si at 2.84 to 3.59 Å", "replaces_atom": 14, "moved_off_that_site_A": 0.9, "largest_move_of_another_atom_A": 1.0, "moment_muB": {"r2SCAN": 1.0}, "counts_as_the_interface": true, "energy_eV": {"r2SCAN": 2.52}, "potential_step_eV": {"r2SCAN": -0.06}}, {"relaxed_in": "r2SCAN", "place": "the first atomic layer of Si", "sort": "in place of Si", "height_over_the_boundary_A": 0.0, "neighbours": "5 O at 2.19 to 3.15 Å and 8 Si at 2.98 to 3.49 Å", "replaces_atom": 1, "moved_off_that_site_A": 1.0, "largest_move_of_another_atom_A": 1.1, "moment_muB": {"r2SCAN": 1.0}, "counts_as_the_interface": true, "energy_eV": {"r2SCAN": 0.66}, "potential_step_eV": {"r2SCAN": -0.57}}, {"relaxed_in": "r2SCAN", "place": "the interface", "sort": "in place of Si", "height_over_the_boundary_A": 0.1, "neighbours": "5 O at 2.20 to 3.27 Å and 5 Si at 2.88 to 3.45 Å", "replaces_atom": 1, "moved_off_that_site_A": 1.7, "largest_move_of_another_atom_A": 0.9, "counts_as_the_interface": true, "energy_eV": {"r2SCAN": 0.0, "HSE06": 0.0}, "potential_step_eV": {"r2SCAN": -0.67, "HSE06": -0.7}}, {"relaxed_in": "r2SCAN", "place": "the interface", "sort": "in place of Si", "height_over_the_boundary_A": 0.1, "neighbours": "4 O at 2.37 to 3.01 Å and 3 Si at 2.93 to 3.06 Å", "replaces_atom": 5, "moved_off_that_site_A": 2.1, "largest_move_of_another_atom_A": 0.8, "counts_as_the_interface": true, "energy_eV": {"r2SCAN": 0.65}, "potential_step_eV": {"r2SCAN": -1.3}}, {"relaxed_in": "r2SCAN", "place": "the interface", "sort": "in place of Si", "height_over_the_boundary_A": 0.2, "neighbours": "5 O at 2.17 to 3.19 Å and 3 Si at 2.98 to 3.25 Å", "replaces_atom": 5, "moved_off_that_site_A": 2.0, "largest_move_of_another_atom_A": 0.6, "counts_as_the_interface": true, "energy_eV": {"r2SCAN": 0.62}, "potential_step_eV": {"r2SCAN": -0.92}}, {"relaxed_in": "r2SCAN", "place": "the interior of SiO₂", "sort": "in place of Si", "height_over_the_boundary_A": 6.5, "neighbours": "5 O at 2.23 to 2.89 Å", "replaces_atom": 112, "largest_move_of_another_atom_A": 1.0, "moment_muB": {"r2SCAN": 0.5}, "counts_as_the_interface": false, "energy_eV": {"r2SCAN": 2.87}, "raises_the_upper_ends_levels_against_the_lowers_by_eV": {"r2SCAN": 2.28}}, {"relaxed_in": "r2SCAN", "place": "the interior of SiO₂", "sort": "in place of Si", "height_over_the_boundary_A": 6.9, "neighbours": "6 O at 2.22 to 3.01 Å", "replaces_atom": 108, "moved_off_that_site_A": 0.8, "largest_move_of_another_atom_A": 1.3, "moment_muB": {"r2SCAN": 0.6}, "counts_as_the_interface": false, "energy_eV": {"r2SCAN": 2.81}, "raises_the_upper_ends_levels_against_the_lowers_by_eV": {"r2SCAN": 2.04}}, {"relaxed_in": "r2SCAN", "place": "the interior of SiO₂", "sort": "as an interstitial", "height_over_the_boundary_A": 9.7, "neighbours": "5 O at 2.18 to 2.90 Å and 1 Si at 3.05 Å", "largest_move_of_another_atom_A": 1.4, "moment_muB": {"r2SCAN": 0.6}, "counts_as_the_interface": false, "energy_eV": {"r2SCAN": 1.41}, "raises_the_upper_ends_levels_against_the_lowers_by_eV": {"r2SCAN": -1.76}}], "change_in_an_electrons_potential_energy": {"about": "In r²SCAN, with the dopant on that lowest site: the median over the other atoms in slices of 4 Å, against the deep atoms of Si.", "height_over_the_boundary_A": [-30, -27, -23, -18, -13, -9, -5, -2, 2, 6, 10, 14, 16], "eV": [0.0, 0.0, 0.0, 0.0, 0.0, -0.01, -0.02, -0.22, -0.8, -0.69, -0.67, -0.66, -0.66]}, "why_null": ["For r²SCAN's segregation energy from SiO₂, HSE06's segregation energy from SiO₂, r²SCAN's partition energy, HSE06's partition energy and the lower density's energy from SiO₂: inside SiO₂ the dopant trades charge with Si, so that its energy there is largely that of charging the slab, and depends on its depth."], "structures": {"about": "Cartesian positions in Å, both relaxed in r²SCAN. The doped one has the lowest site at the interface, and began from PET-MAD's relaxed structure. Atoms count from 1.", "cell": [[6.668, 0.0, 0.0], [0.0, 9.4299, 0.0], [0.0, 0.0, 60.9829]], "boundary_z": 37.24, "held_atoms": [91, 92, 93, 94, 95, 96, 97, 98, 99, 100, 101, 102, 104, 106, 117, 118, 125, 126, 127, 128, 137, 143, 154, 155, 166], "clean": ["Si 4.571 6.279 36.645", "Si 4.229 8.581 36.469", "Si 6.435 0.035 36.541", "Si 2.240 3.144 36.678", "Si 2.342 5.548 36.614", "Si 6.650 2.376 36.576", "Si 3.304 2.419 34.663", "Si 5.580 3.126 34.613", "Si 3.209 0.052 34.579", "Si 1.186 6.282 34.656", "Si 5.652 5.469 34.716", "Si 0.985 8.660 34.629", "Si 2.216 3.166 32.716", "Si 4.475 6.299 32.797", "Si 4.385 8.659 32.703", "Si 2.254 5.518 32.715", "Si 6.608 0.000 32.681", "Si 0.001 2.353 32.690", "Si 5.564 5.518 30.839", "Si 5.549 3.158 30.787", "Si 1.079 8.649 30.774", "Si 1.122 6.297 30.797", "Si 3.300 0.005 30.772", "Si 3.328 2.365 30.798", "Si 4.448 6.295 28.897", "Si 4.425 8.651 28.858", "Si 6.644 0.012 28.855", "Si 2.217 3.151 28.871", "Si 2.225 5.507 28.873", "Si 6.659 2.371 28.864", "Si 3.327 2.365 26.945", "Si 5.549 3.153 26.941", "Si 3.319 0.007 26.935", "Si 1.109 6.295 26.949", "Si 5.553 5.510 26.962", "Si 1.097 8.653 26.938", "Si 2.216 3.151 25.020", "Si 4.441 6.294 25.031", "Si 4.435 8.651 25.015", "Si 2.218 5.509 25.023", "Si 6.657 0.008 25.014", "Si 6.661 2.366 25.018", "Si 5.551 5.508 23.102", "Si 5.550 3.151 23.094", "Si 1.103 8.651 23.092", "Si 1.106 6.293 23.097", "Si 3.326 0.007 23.091", "Si 3.328 2.364 23.095", "Si 4.440 6.293 21.175", "Si 4.439 8.650 21.168", "Si 6.661 0.006 21.167", "Si 2.217 3.149 21.170", "Si 2.217 5.507 21.172", "Si 6.662 2.364 21.169", "Si 3.329 2.363 19.245", "Si 5.552 3.149 19.244", "Si 3.329 0.005 19.243", "Si 1.107 6.292 19.246", "Si 5.552 5.506 19.248", "Si 1.106 8.649 19.244", "Si 2.219 3.148 17.320", "Si 4.442 6.291 17.322", "Si 4.441 8.648 17.319", "Si 2.219 5.505 17.321", "Si 6.664 0.004 17.319", "Si 6.664 2.362 17.320", "Si 5.553 5.504 15.397", "Si 5.554 3.147 15.395", "Si 1.108 8.648 15.395", "Si 1.108 6.290 15.396", "Si 3.331 0.003 15.394", "Si 3.331 2.361 15.396", "Si 4.443 6.289 13.471", "Si 4.443 8.647 13.470", "Si 6.666 0.003 13.470", "Si 2.220 3.146 13.470", "Si 2.220 5.503 13.471", "Si 6.666 2.360 13.471", "Si 3.333 2.359 11.547", "Si 5.555 3.145 11.547", "Si 3.332 0.002 11.546", "Si 1.109 6.289 11.547", "Si 5.555 5.502 11.547", "Si 1.110 8.646 11.547", "Si 2.221 3.145 9.626", "Si 4.443 6.288 9.626", "Si 4.446 8.644 9.626", "Si 2.223 5.501 9.627", "Si 6.666 0.002 9.626", "Si 0.001 2.357 9.626", "Si 5.557 5.501 7.713", "Si 5.557 3.143 7.713", "Si 1.111 8.644 7.713", "Si 1.111 6.287 7.713", "Si 3.334 0.000 7.713", "Si 3.334 2.357 7.713", "H 4.857 5.996 6.500", "H 6.257 2.648 6.500", "H 0.411 9.139 6.500", "H 1.811 5.792 6.500", "H 4.034 8.935 6.500", "H 2.634 2.852 6.500", "Si 4.274 1.048 41.180", "Si 6.272 7.637 53.025", "Si 4.802 2.743 46.006", "Si 1.332 0.347 51.787", "Si 0.425 6.705 47.900", "Si 3.953 4.402 43.784", "Si 2.494 8.519 49.244", "Si 0.577 8.476 45.537", "Si 4.828 5.593 39.703", "Si 6.190 1.071 43.746", "Si 1.871 2.492 42.396", "Si 2.249 1.293 47.078", "Si 6.578 4.804 42.022", "Si 1.967 6.720 43.481", "Si 3.644 4.397 51.388", "Si 1.376 5.058 53.202", "Si 4.918 6.892 50.216", "Si 0.308 3.654 47.938", "Si 3.022 7.815 40.930", "Si 0.970 3.230 50.886", "Si 4.476 2.793 38.754", "Si 1.809 8.033 38.304", "H 2.606 0.671 52.447", "H 4.770 3.609 51.876", "H 1.354 4.396 54.510", "H 5.333 7.725 54.144", "O 3.150 8.764 37.726", "O 1.012 1.420 43.235", "O 1.479 2.662 47.446", "O 5.158 1.238 42.516", "O 6.112 6.730 49.164", "O 3.151 2.434 37.880", "O 2.795 1.695 41.339", "O 1.851 7.340 48.343", "O 2.905 5.140 52.645", "O 1.627 7.459 44.861", "O 4.143 4.142 39.559", "O 6.168 5.502 40.614", "O 6.495 7.634 46.705", "O 0.851 3.527 41.676", "O 5.483 7.236 51.678", "O 4.911 1.679 39.835", "O 5.569 3.108 47.370", "O 1.568 8.754 50.550", "O 3.301 5.856 43.693", "O 0.481 8.817 37.865", "O 3.603 1.708 46.306", "O 6.211 9.009 44.397", "O 5.806 2.084 44.934", "O 5.246 4.325 42.812", "O 2.604 0.478 48.426", "O 0.521 4.199 52.108", "O 0.326 9.074 52.838", "O 2.570 3.403 50.676", "O 1.343 0.333 46.149", "O 1.835 8.144 39.901", "O 2.863 3.289 43.377", "O 5.754 3.048 37.795", "O 0.614 5.165 47.426", "O 4.194 8.904 40.903", "O 3.713 6.426 40.514", "O 0.188 3.654 49.548", "O 2.327 7.825 42.374", "O 0.743 6.530 53.349", "O 4.311 4.130 45.334", "O 1.723 6.467 37.855", "O 0.627 1.699 51.241", "O 3.970 8.090 49.709", "O 5.160 6.146 38.209", "O 4.092 5.506 50.300", "O 0.724 5.819 42.975"], "doped": ["La 6.070 5.632 37.038", "Si 4.246 8.197 36.135", "Si 6.459 -0.148 36.185", "Si 2.379 3.204 36.386", "Si 2.737 5.685 36.157", "Si 6.746 2.265 36.289", "Si 3.417 2.310 34.399", "Si 5.675 3.104 34.307", "Si 3.316 -0.084 34.292", "Si 1.273 6.213 34.271", "Si 5.638 5.480 34.195", "Si 1.063 8.590 34.262", "Si 2.309 3.075 32.426", "Si 4.548 6.236 32.285", "Si 4.448 8.594 32.343", "Si 2.338 5.434 32.336", "Si 6.672 -0.066 32.323", "Si 0.082 2.284 32.380", "Si 5.639 5.448 30.378", "Si 5.628 3.091 30.455", "Si 1.148 8.579 30.417", "Si 1.193 6.222 30.420", "Si 3.365 -0.051 30.416", "Si 3.399 2.305 30.468", "Si 4.512 6.236 28.471", "Si 4.487 8.594 28.494", "Si 6.711 -0.053 28.497", "Si 2.284 3.092 28.532", "Si 2.292 5.448 28.492", "Si 6.726 2.305 28.520", "Si 3.386 2.311 26.594", "Si 5.611 3.096 26.590", "Si 3.378 -0.046 26.573", "Si 1.167 6.239 26.572", "Si 5.614 5.454 26.552", "Si 1.156 8.597 26.572", "Si 2.271 3.101 24.664", "Si 4.494 6.244 24.637", "Si 4.488 8.602 24.646", "Si 2.272 5.459 24.645", "Si 6.711 -0.043 24.649", "Si 6.714 2.315 24.658", "Si 5.599 5.463 22.714", "Si 5.599 3.105 22.732", "Si 1.151 8.606 22.722", "Si 1.154 6.249 22.723", "Si 3.374 -0.037 22.724", "Si 3.374 2.321 22.732", "Si 4.482 6.254 20.794", "Si 4.480 8.612 20.796", "Si 6.703 -0.033 20.799", "Si 2.259 3.110 20.806", "Si 2.259 5.468 20.796", "Si 6.703 2.325 20.802", "Si 3.364 2.330 18.876", "Si 5.588 3.115 18.877", "Si 3.365 -0.028 18.874", "Si 1.142 6.258 18.873", "Si 5.587 5.473 18.868", "Si 1.141 8.616 18.871", "Si 2.248 3.120 16.952", "Si 4.471 6.263 16.946", "Si 4.470 8.621 16.946", "Si 2.248 5.477 16.946", "Si 6.694 -0.024 16.949", "Si 6.693 2.334 16.949", "Si 5.576 5.482 15.020", "Si 5.577 3.124 15.025", "Si 1.131 8.625 15.021", "Si 1.132 6.268 15.023", "Si 3.354 -0.019 15.023", "Si 3.354 2.339 15.023", "Si 4.460 6.272 13.098", "Si 4.460 8.630 13.096", "Si 6.683 -0.014 13.098", "Si 2.238 3.129 13.100", "Si 2.237 5.486 13.096", "Si 6.682 2.343 13.097", "Si 3.344 2.347 11.173", "Si 5.566 3.134 11.175", "Si 3.343 -0.010 11.175", "Si 1.121 6.277 11.174", "Si 5.567 5.491 11.172", "Si 1.121 8.634 11.172", "Si 2.226 3.139 9.254", "Si 4.448 6.283 9.254", "Si 4.450 8.639 9.250", "Si 2.228 5.495 9.250", "Si 6.671 -0.004 9.254", "Si 0.005 2.352 9.251", "Si 5.557 5.501 7.338", "Si 5.557 3.143 7.338", "Si 1.111 8.644 7.338", "Si 1.111 6.287 7.338", "Si 3.334 0.000 7.338", "Si 3.334 2.357 7.338", "H 4.857 5.996 6.125", "H 6.257 2.648 6.125", "H 0.411 9.139 6.125", "H 1.811 5.792 6.125", "H 4.034 8.935 6.125", "H 2.634 2.852 6.125", "Si 4.173 1.093 41.118", "Si 6.272 7.637 53.025", "Si 4.763 2.756 46.012", "Si 1.332 0.347 51.787", "Si 0.408 6.726 47.887", "Si 3.839 4.459 43.914", "Si 2.479 8.519 49.248", "Si 0.537 8.573 45.548", "Si 4.887 5.816 39.950", "Si 6.113 1.092 43.701", "Si 1.816 2.544 42.484", "Si 2.235 1.330 47.112", "Si 6.504 4.832 42.293", "Si 1.881 6.774 43.533", "Si 3.644 4.397 51.388", "Si 1.376 5.058 53.202", "Si 4.911 6.898 50.216", "Si 0.314 3.671 47.943", "Si 2.852 7.759 40.872", "Si 0.966 3.235 50.881", "Si 4.565 2.874 38.611", "Si 1.923 7.948 38.018", "H 2.606 0.671 52.447", "H 4.770 3.609 51.876", "H 1.354 4.396 54.510", "H 5.333 7.725 54.144", "O 3.253 8.642 37.426", "O 0.966 1.405 43.243", "O 1.546 2.733 47.501", "O 5.145 1.199 42.410", "O 6.095 6.761 49.149", "O 3.214 2.651 37.746", "O 2.764 1.854 41.376", "O 1.839 7.346 48.335", "O 2.905 5.140 52.645", "O 1.676 7.681 44.839", "O 4.561 4.353 39.273", "O 6.136 5.655 40.965", "O 6.497 7.650 46.680", "O 0.771 3.591 41.825", "O 5.483 7.236 51.678", "O 4.791 1.764 39.767", "O 5.619 3.056 47.339", "O 1.554 8.745 50.555", "O 3.240 5.938 43.748", "O 0.568 8.648 37.508", "O 3.599 1.685 46.328", "O 6.129 9.064 44.426", "O 5.682 2.156 44.830", "O 5.139 4.303 42.967", "O 2.584 0.482 48.441", "O 0.521 4.199 52.108", "O 0.326 9.074 52.838", "O 2.566 3.411 50.669", "O 1.231 0.447 46.205", "O 1.862 7.979 39.622", "O 2.753 3.333 43.524", "O 5.855 2.969 37.584", "O 0.577 5.184 47.418", "O 3.936 8.950 40.884", "O 3.580 6.317 40.754", "O 0.169 3.670 49.553", "O 2.003 7.737 42.241", "O 0.743 6.530 53.349", "O 4.205 4.177 45.463", "O 1.829 6.372 37.499", "O 0.631 1.700 51.233", "O 3.953 8.092 49.719", "O 5.293 6.767 38.749", "O 4.098 5.505 50.300", "O 0.629 5.765 43.344"]}, "notes_on_the_results": {"warnings": ["The doped cell has a partly filled band. So its step includes the band bending in Si by any carriers that balance the dopant's charge, and isn't a change in the band offset."]}, "run_times": ["r²SCAN relaxation in our DFT code, 71 runs (173 to 346 atoms): 79 to 2,511 s each on 16 vCPUs (AMD EPYC, Intel Xeon).", "search of the dopant's sites with the learned potential PET-MAD (173 atoms): 837 s on 16 vCPUs (AMD EPYC).", "r²SCAN single point in our DFT code, 22 runs (2 to 346 atoms): 4 to 453 s each on 16 vCPUs (AMD EPYC).", "r²SCAN single point in our DFT code, 7 runs (173 to 174 atoms): 343 to 649 s each on 32 vCPUs (AMD EPYC).", "HSE06 single point in our DFT code, 3 runs (173 atoms): 136 to 167 s each on 32 vCPUs (AMD EPYC).", "HSE06 single point in our DFT code, 3 runs (173 atoms): 112 to 137 s each on 16 vCPUs (AMD EPYC).", "r²SCAN band edges of a bulk crystal in our DFT code, 2 runs (2 atoms): 4 to 5 s each on 16 vCPUs (AMD EPYC).", "HSE06 band edges of a bulk crystal in our DFT code (2 atoms): 6 s on 16 vCPUs (AMD EPYC)."]}